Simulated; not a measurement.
{"formula": "Sr7H12Cl2", "space_group": "P-6", "property": "infrared spectrum", "method": {"name": "r²SCAN, from the harmonic vibrations at Γ and the Born charges", "program": "dft", "known_error": "In our tests of r²SCAN on 200 measured infrared and Raman lines of 41 crystals, half of the frequencies were within 1.6% and nine in ten within 7%, soft ones worst, but no intensity was compared with a measurement."}, "notes": ["By symmetry, the optical modes are 12A′ + 6E″, seen in Raman spectra alone; 8A″, seen in infrared spectra alone; and 14E′, seen in both Raman and infrared spectra.", "Only a few kinds of bond are examined in naming a mode's motion, so it may also stretch others.", "The lines are at their harmonic, transverse frequencies. Stability away from Γ wasn't calculated. Intensities are areas, averaged over directions and for a mole of the formula as it's written. A relative one has the largest as 100, and is null where symmetry forbids the line. Brackets give the direction of the field that is absorbed. Only the main shares of the kinetic energy are given.", "The remaining notes are on the crystal's structure and ground state.", "The gap in r²SCAN is typically 20 to 30% too narrow, by our tests."], "structure": {"cell": {"a": 9.962, "c": 3.933}, "sites": [["Sr", "1a", 0, 0, 0], ["Sr", "3j", 0.4123, 0.1077, 0], ["Sr", "3k", 0.1172, 0.7174, 0.5], ["H", "3j", 0.1188, 0.2766, 0], ["H", "3j", 0.4248, 0.3652, 0], ["H", "3k", 0.0489, 0.4396, 0.5], ["H", "3k", 0.2161, 0.113, 0.5], ["Cl", "1c", "1/3", "2/3", 0], ["Cl", "1f", "2/3", "1/3", 0.5]], "relaxed_in": "r²SCAN", "starting_structure": "a calculated one from the Materials Project"}, "values": {"infrared_active_lines": 22, "strongest_line_cm-1": 717, "its_intensity_km_per_mol": 8755, "total_intensity_km_per_mol": 35067, "highest_polar_longitudinal_frequency_cm-1": 1080, "lines": [{"frequency_cm-1": 73, "symmetry": "A″ (∥ c)", "relative_intensity": 0, "raman_active": false, "kinetic_energy": "Sr 97%"}, {"frequency_cm-1": 85, "symmetry": "E″", "relative_intensity": null, "raman_active": true, "kinetic_energy": "Sr 99%"}, {"frequency_cm-1": 88, "symmetry": "A′", "relative_intensity": null, "raman_active": true, "kinetic_energy": "Sr 99%"}, {"frequency_cm-1": 95, "symmetry": "E′ (⊥ c)", "relative_intensity": 0, "raman_active": true, "kinetic_energy": "Sr 94%"}, {"frequency_cm-1": 100, "symmetry": "E″", "relative_intensity": null, "raman_active": true, "kinetic_energy": "Sr 99%"}, {"frequency_cm-1": 105, "symmetry": "A′", "relative_intensity": null, "raman_active": true, "kinetic_energy": "Sr 99%"}, {"frequency_cm-1": 107, "symmetry": "A″ (∥ c)", "relative_intensity": 0, "raman_active": false, "kinetic_energy": "Sr 83%, Cl 17%"}, {"frequency_cm-1": 109, "symmetry": "E′ (⊥ c)", "relative_intensity": 0, "raman_active": true, "kinetic_energy": "Sr 84%, Cl 16%"}, {"frequency_cm-1": 133, "symmetry": "E′ (⊥ c)", "relative_intensity": 0, "raman_active": true, "kinetic_energy": "Sr 64%, Cl 36%"}, {"frequency_cm-1": 140, "symmetry": "A″ (∥ c)", "relative_intensity": 0, "raman_active": false, "kinetic_energy": "Cl 83%, Sr 17%"}, {"frequency_cm-1": 140, "symmetry": "E′ (⊥ c)", "relative_intensity": 4, "raman_active": true, "kinetic_energy": "Cl 73%, Sr 27%"}, {"frequency_cm-1": 150, "symmetry": "A′", "relative_intensity": null, "raman_active": true, "kinetic_energy": "Sr 100%"}, {"frequency_cm-1": 153, "symmetry": "A″ (∥ c)", "relative_intensity": 2, "raman_active": false, "kinetic_energy": "Cl 86%"}, {"frequency_cm-1": 155, "symmetry": "E′ (⊥ c)", "relative_intensity": 1, "raman_active": true, "kinetic_energy": "Sr 82%, Cl 17%"}, {"frequency_cm-1": 160, "symmetry": "A′", "relative_intensity": null, "raman_active": true, "kinetic_energy": "Sr 99%"}, {"frequency_cm-1": 171, "symmetry": "E′ (⊥ c)", "relative_intensity": 0, "raman_active": true, "kinetic_energy": "Sr 57%, Cl 43%"}, {"frequency_cm-1": 563, "symmetry": "E′ (⊥ c)", "relative_intensity": 73, "raman_active": true, "kinetic_energy": "H 99%", "motion": "stretches Sr–H"}, {"frequency_cm-1": 589, "symmetry": "A″ (∥ c)", "relative_intensity": 78, "raman_active": false, "kinetic_energy": "H 99%", "motion": "stretches Sr–H"}, {"frequency_cm-1": 611, "symmetry": "E″", "relative_intensity": null, "raman_active": true, "kinetic_energy": "H 100%", "motion": "stretches Sr–H"}, {"frequency_cm-1": 668, "symmetry": "A′", "relative_intensity": null, "raman_active": true, "kinetic_energy": "H 100%", "motion": "stretches Sr–H"}, {"frequency_cm-1": 706, "symmetry": "A′", "relative_intensity": null, "raman_active": true, "kinetic_energy": "H 99%", "motion": "stretches Sr–H"}, {"frequency_cm-1": 717, "symmetry": "E′ (⊥ c)", "relative_intensity": 100, "raman_active": true, "kinetic_energy": "H 99%", "motion": "stretches Sr–H"}, {"frequency_cm-1": 755, "symmetry": "E″", "relative_intensity": null, "raman_active": true, "kinetic_energy": "H 100%", "motion": "stretches Sr–H"}, {"frequency_cm-1": 764, "symmetry": "A′", "relative_intensity": null, "raman_active": true, "kinetic_energy": "H 100%", "motion": "stretches Sr–H"}, {"frequency_cm-1": 765, "symmetry": "A″ (∥ c)", "relative_intensity": 21, "raman_active": false, "kinetic_energy": "H 99%", "motion": "stretches Sr–H"}, {"frequency_cm-1": 799, "symmetry": "E′ (⊥ c)", "relative_intensity": 49, "raman_active": true, "kinetic_energy": "H 99%", "motion": "stretches Sr–H"}, {"frequency_cm-1": 833, "symmetry": "E′ (⊥ c)", "relative_intensity": 4, "raman_active": true, "kinetic_energy": "H 100%", "motion": "stretches Sr–H"}, {"frequency_cm-1": 835, "symmetry": "A′", "relative_intensity": null, "raman_active": true, "kinetic_energy": "H 100%", "motion": "stretches Sr–H"}, {"frequency_cm-1": 857, "symmetry": "E″", "relative_intensity": null, "raman_active": true, "kinetic_energy": "H 100%", "motion": "stretches Sr–H"}, {"frequency_cm-1": 863, "symmetry": "A″ (∥ c)", "relative_intensity": 26, "raman_active": false, "kinetic_energy": "H 100%", "motion": "stretches Sr–H"}, {"frequency_cm-1": 875, "symmetry": "A′", "relative_intensity": null, "raman_active": true, "kinetic_energy": "H 100%", "motion": "stretches Sr–H"}, {"frequency_cm-1": 897, "symmetry": "E′ (⊥ c)", "relative_intensity": 5, "raman_active": true, "kinetic_energy": "H 100%", "motion": "stretches Sr–H"}, {"frequency_cm-1": 910, "symmetry": "A″ (∥ c)", "relative_intensity": 1, "raman_active": false, "kinetic_energy": "H 100%", "motion": "stretches Sr–H"}, {"frequency_cm-1": 919, "symmetry": "E″", "relative_intensity": null, "raman_active": true, "kinetic_energy": "H 100%", "motion": "stretches Sr–H"}, {"frequency_cm-1": 922, "symmetry": "A′", "relative_intensity": null, "raman_active": true, "kinetic_energy": "H 100%", "motion": "stretches Sr–H"}, {"frequency_cm-1": 930, "symmetry": "E′ (⊥ c)", "relative_intensity": 21, "raman_active": true, "kinetic_energy": "H 100%", "motion": "stretches Sr–H"}, {"frequency_cm-1": 974, "symmetry": "E′ (⊥ c)", "relative_intensity": 3, "raman_active": true, "kinetic_energy": "H 100%", "motion": "stretches Sr–H"}, {"frequency_cm-1": 1014, "symmetry": "A′", "relative_intensity": null, "raman_active": true, "kinetic_energy": "H 100%", "motion": "stretches Sr–H"}, {"frequency_cm-1": 1037, "symmetry": "E′ (⊥ c)", "relative_intensity": 10, "raman_active": true, "kinetic_energy": "H 100%", "motion": "stretches Sr–H"}, {"frequency_cm-1": 1084, "symmetry": "A′", "relative_intensity": null, "raman_active": true, "kinetic_energy": "H 100%", "motion": "stretches Sr–H"}]}, "ground_state": {"method": "r²SCAN", "program": "dft", "energy_above_hull_meV_per_atom": 0, "magnetic_order": "none"}, "notes_on_the_results": {"notes": ["The Born charges, as means over directions and each element's atoms, are 2.07 for Sr, −0.98 for H and −1.33 for Cl."]}, "run_times": {"this_property": ["r²SCAN DFPT Γ-point phonons, permittivity and Born charges with their ground state (21 atoms, 54 k-points, further k-points of its own for the field's response): 53 s on 16 vCPUs (AMD EPYC)."]}}